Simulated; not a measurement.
{"title": "The residual resistivity of NiSi2 (fluorite) with W on sites of Ni, 2.9 for each 100 of all its sites, which is 9% of its Ni sites", "composition, at.%": {"Ni": 30.4, "Si": 66.7, "W": 2.9}, "the perfect crystal": "NiSi2 (fluorite), Fm-3m (225)", "series": ["The residual resistivity of NiSi2 (fluorite) with W on sites of Ni", "The residual resistivity of NiSi2 (fluorite) with defects, about 3 for each 100 of all the crystal's sites", "The residual resistivity of silicides with W on sites of the other element, about 3 for each 100 of all the crystal's sites"], "method": "The Kubo–Greenwood formula, summed by our own script on the levels and velocities of plane-wave PAW DFT in VASP 6.6.1, in r²SCAN, PBEsol and LDA, all on structures that PBEsol relaxed at 400 eV on 2×2×2 k-points. Each method has one self-consistent run on each cell, on 8 other inequivalent k-points, at 400 eV, with a Gaussian smearing of 0.1 eV and the PBE PAW datasets Si, Ni and W. These cells have no spin, since PBEsol, begun with parallel moments, had kept none over 0.15 μB by the end of its relaxation, though its iterations can lose weak ones. A periodic cell conducts perfectly by itself, so each one's conductivity, as a mean over directions, was summed with an added scattering rate η of 0.1 to 0.5 eV (a Lorentzian's half width), and fitted to 1/(ρ + aη) + cη. The result is the cells' mean ρ, and the extrapolation is our own. The atoms are at rest, so it leaves out phonons, as well as grain boundaries, surfaces, spin–orbit coupling and localisation beyond the cell.", "structures found by": "Three supercells of different shapes each had 69 Ni and 138 Si sites. In each, 6 random Ni atoms were replaced by W. Each cell was shaken and relaxed on the learned potential PET-MAD, and PBEsol then relaxed its atoms and its cell. The disorder is frozen in, and wasn't annealed. We didn't calculate whether the crystal would hold so much, or would hold it in this form, so a real film may instead have other defects, clusters or a second phase.", "our tests": "We compared about 680 of our results with about 3 defects for each 100 sites, in PBEsol, with the dilute limit by another method and program, which they needn't match exactly. In hosts with ample carriers, about 530 defects with no spin gave a median of 0.99 times that limit, with four fifths between 0.78 and 1.22 times, and all between 0.3 and 2.5. Another 70 weak scatterers, whose limit is under 5 µΩ·cm, gave 0.8 to 2.3 times, and 34 that were run with spin 0.2 to 1.9. In semimetals and other hosts with few carriers, 46 gave 0.1 to 3.3 times. That leaves out the cases that we call unresolved and ten whose guests lay in another place, and no larger amount was compared. The functionals share these errors, so their spread is no bound on them.", "lab check": "This method narrowly passed its lab check on crystals. r²SCAN (or PBEsol, for three with moments) was off by a factor of 1.32 on average, where our limit for passing is 1.35, against the measured residual resistivities of 21 crystals with 2 to 26% of vacancies or solutes. It gave 0.6 to 1.3 times the measured value, but 3.5 times for one nitride whose perfect crystal is unstable. It put in the right order all ten pairs that differ only in amount, and whose measured values differ by over 20%. None had interstitials or exchanged atoms, and none was of NiAl, TiN, Ru, Mo, Rh or Ir.", "results": {"r²SCAN": {"the residual resistivity, in µΩ·cm": 70.7, "the same from each cell alone, µΩ·cm": [68.5, 73.2, 70.3], "the same from η of 0.2 to 0.6 eV, µΩ·cm": 77.3, "the same for the perfect crystal, which should give zero, µΩ·cm": 1.5, "states at the Fermi level, per eV and atom": 0.25, "the perfect crystal's states there": 0.26}, "PBEsol": {"the residual resistivity, in µΩ·cm": 64.3, "the same from each cell alone, µΩ·cm": [66.7, 64.5, 61.7], "the same from η of 0.2 to 0.6 eV, µΩ·cm": 70.3, "the same for the perfect crystal, which should give zero, µΩ·cm": 0.9, "states at the Fermi level, per eV and atom": 0.27, "the perfect crystal's states there": 0.31}, "LDA": {"the residual resistivity, in µΩ·cm": 62.7, "the same from each cell alone, µΩ·cm": [66.0, 62.3, 59.9], "the same from η of 0.2 to 0.6 eV, µΩ·cm": 68.6, "the same for the perfect crystal, which should give zero, µΩ·cm": 0.8, "states at the Fermi level, per eV and atom": 0.28, "the perfect crystal's states there": 0.31}}, "the methods' range, as % of their mean": 12, "the resistivity over the number of defects for each 100 of all the sites, µΩ·cm": {"r²SCAN": 24, "PBEsol": 22, "LDA": 22}, "each element's rough share of the states at the Fermi level within the atoms' spheres, in r²SCAN, %": {"Ni": 57, "Si": 32, "W": 11}, "the relaxed cells, in PBEsol": {"density, g/cm³": 5.24, "the perfect crystal's density, g/cm³": 4.87, "swelling over the perfect crystal with as many sites, % by volume (unsure by 0.5 points or more)": 1.8, "the largest principal strain of any cell against the perfect crystal, at equal volumes, % (unsure by up to 2 points)": 1.0, "rms move of the atoms from their sites, Å": 0.13, "shortest and typical distance from an atom of the first element to the nearest of the second, Å": {"W–W": [3.19, 3.4], "W–Ni": [3.18, 3.85], "W–Si": [2.4, 2.43], "Ni–Ni": [3.53, 3.72], "Ni–Si": [2.15, 2.31], "Si–Si": [2.34, 2.62]}}, "the first cell": {"vectors, Å": [[5.364, -8.073, 8.086], [-10.887, -8.203, -2.719], [8.13, -8.145, -10.908]], "atoms, Å": [["Si", 1.32, -14.85, -9.44], ["Si", 4.06, -12.22, -6.81], ["Si", 4.06, -12.18, -9.52], ["Si", 6.8, -9.54, -6.75], ["Si", 6.75, -9.54, -9.4], ["Si", -1.46, -14.92, -9.41], ["Si", 1.3, -17.69, -6.84], ["Si", 3.98, -14.9, -4.1], ["Si", 3.99, -14.85, -6.91], ["Si", 6.78, -12.25, -4.12], ["Si", 6.75, -12.26, -6.78], ["Si", -1.39, -17.69, -6.82], ["Si", -1.49, -17.76, -9.46], ["Si", 1.32, -14.97, -6.82], ["Si", 3.92, -17.66, -4.08], ["Si", 6.76, -14.93, -1.44], ["Si", 6.82, -14.9, -4.1], ["Si", 9.45, -12.19, -1.41], ["Si", 9.51, -12.22, -4.1], ["Si", 1.3, -17.64, -4.11], ["Si", 6.71, -17.59, -1.41], ["Si", 4.08, -6.79, -6.79], ["Si", 9.46, -14.94, -1.36], ["Si", 1.22, -20.31, -1.43], ["Si", 1.22, -20.37, -4.17], ["Si", 3.95, -17.58, -1.4], ["Si", -1.42, -12.29, -9.48], ["Si", 1.34, -9.5, -6.81], ["Si", -1.43, -14.98, -6.8], ["Si", 1.32, -12.19, -4.16], ["Si", 1.29, -12.18, -6.8], ["Si", 4.05, -9.51, -4.11], ["Si", 4.06, -9.53, -6.79], ["Si", -4.15, -14.97, -6.8], ["Si", -4.1, -14.97, -9.48], ["Si", -1.43, -12.21, -6.78], ["Si", 1.32, -14.93, -4.17], ["Si", 4.03, -12.23, -1.42], ["Si", 4.04, -12.27, -4.13], ["Si", 6.74, -9.5, -1.43], ["Si", 6.73, -9.5, -4.07], ["Si", -1.4, -14.95, -4.14], ["Si", 1.24, -17.63, -1.44], ["Si", 4.0, -14.88, 1.28], ["Si", 4.0, -14.9, -1.44], ["Si", 6.73, -12.18, 1.25], ["Si", 6.75, -12.2, -1.43], ["Si", -1.46, -17.62, -1.42], ["Si", -1.44, -17.66, -4.16], ["Si", 1.27, -14.88, -1.42], ["Si", 6.72, -14.87, 1.26], ["Si", -6.84, -12.22, -6.84], ["Si", 9.42, -12.15, 1.26], ["Si", -4.15, -9.54, -6.84], ["Si", -4.13, -12.25, -6.83], ["Si", -1.39, -9.46, -4.15], ["Si", -1.41, -9.52, -6.87], ["Si", 1.37, -6.78, -4.17], ["Si", -1.41, -12.22, -4.18], ["Si", 1.35, -9.53, -1.45], ["Si", 1.39, -9.54, -4.17], ["Si", 4.04, -6.73, -1.44], ["Si", 4.04, -6.77, -4.13], ["Si", -4.14, -12.24, -4.15], ["Si", -1.39, -14.93, -1.52], ["Si", 1.31, -12.17, 1.29], ["Si", 1.32, -12.22, -1.45], ["Si", 3.97, -9.5, 1.18], ["Si", 4.02, -9.5, -1.44], ["Si", -4.15, -14.94, -1.55], ["Si", -4.16, -14.94, -4.16], ["Si", -1.37, -12.12, -1.54], ["Si", 1.22, -14.87, 1.27], ["Si", 3.97, -12.17, 3.98], ["Si", 3.99, -12.17, 1.28], ["Si", 6.63, -9.45, 3.9], ["Si", 6.72, -9.48, 1.23], ["Si", -1.44, -14.81, 1.19], ["Si", 1.29, -4.03, -4.12], ["Si", -6.92, -9.58, -4.12], ["Si", -1.5, -17.58, 1.26], ["Si", -4.18, -6.86, -4.19], ["Si", -4.16, -9.48, -4.18], ["Si", -1.02, -6.78, -1.4], ["Si", -1.34, -6.88, -4.17], ["Si", 1.34, -4.03, -1.43], ["Si", -4.12, -12.16, -1.52], ["Si", -1.36, -9.47, 1.28], ["Si", -1.34, -9.51, -1.55], ["Si", 1.39, -6.76, 1.3], ["Si", 1.38, -6.73, -1.46], ["Si", -6.84, -12.26, -1.36], ["Si", -6.87, -12.23, -4.17], ["Si", -4.19, -9.54, -1.51], ["Si", -1.43, -12.2, 1.17], ["Si", 1.28, -9.53, 4.03], ["Si", 1.31, -9.45, 1.21], ["Si", 4.0, -6.88, 3.98], ["Si", 3.99, -6.72, 1.25], ["Si", -4.02, -12.23, 1.19], ["Si", -1.47, -14.72, 4.03], ["Si", -4.12, -4.05, -1.22], ["Si", 1.28, -12.15, 3.97], ["Si", 3.99, -9.47, 6.75], ["Si", 4.0, -9.46, 3.97], ["Si", -4.16, -14.91, 4.43], ["Si", -4.15, -14.9, 0.86], ["Si", -1.42, -12.16, 4.02], ["Si", 1.26, -1.36, -1.26], ["Si", -6.83, -6.75, -1.36], ["Si", -6.81, -9.56, -1.48], ["Si", 3.96, -14.88, -9.49], ["Si", -4.49, -6.73, -1.33], ["Si", -1.35, -4.08, 1.34], ["Si", -1.35, -4.04, -1.28], ["Si", -9.58, -9.65, -1.35], ["Si", -4.12, -9.53, 1.29], ["Si", 6.84, -14.89, -6.93], ["Si", -1.32, -6.7, 1.35], ["Si", 9.54, -12.21, -6.81], ["Si", 1.38, -4.03, 1.41], ["Si", 1.4, -17.82, -9.51], ["Si", 4.05, -20.29, -6.85], ["Si", 6.76, -17.67, -4.0], ["Si", -1.33, -9.5, 3.86], ["Si", 9.46, -14.95, -4.13], ["Si", 1.36, -6.77, 4.04], ["Si", 1.3, -20.47, -6.82], ["Si", -6.81, -12.23, 1.33], ["Si", 4.0, -17.79, -6.93], ["Si", 6.68, -20.22, -4.06], ["Si", 4.12, -9.52, -9.42], ["Si", 9.4, -17.66, -4.16], ["Si", 12.12, -14.9, -1.36], ["Si", 12.08, -14.98, -4.12], ["Si", 3.97, -20.29, -4.08], ["Si", -1.48, -14.92, -12.2], ["Si", 1.24, -12.22, -9.4], ["Ni", 2.58, -13.42, -10.73], ["Ni", 5.43, -10.79, -10.82], ["Ni", -0.05, -19.08, -8.12], ["Ni", 2.63, -16.34, -8.16], ["Ni", 5.41, -13.48, -8.19], ["Ni", 8.08, -10.96, -8.13], ["Ni", 2.56, -19.03, -5.45], ["Ni", 8.19, -13.54, -5.48], ["Ni", 5.28, -18.96, -2.65], ["Ni", 8.17, -16.3, -2.71], ["Ni", 10.75, -13.61, -2.71], ["Ni", -2.82, -13.57, -10.85], ["Ni", -2.83, -16.35, -8.08], ["Ni", -0.09, -13.56, -8.03], ["Ni", 2.69, -10.87, -8.14], ["Ni", 5.45, -8.16, -8.04], ["Ni", -0.06, -16.31, -5.47], ["Ni", 2.63, -13.53, -5.51], ["Ni", 5.41, -10.88, -5.43], ["Ni", -0.11, -18.98, -2.79], ["Ni", 2.58, -16.24, -2.72], ["Ni", 5.41, -13.55, -2.74], ["Ni", 8.11, -10.86, -2.78], ["Ni", 5.36, -16.22, -0.08], ["Ni", 8.09, -13.55, -0.08], ["Ni", -5.48, -13.6, -8.16], ["Ni", -2.78, -10.91, -8.18], ["Ni", -2.79, -13.62, -5.48], ["Ni", -0.06, -10.81, -5.48], ["Ni", 2.72, -8.16, -5.49], ["Ni", -2.8, -16.31, -2.83], ["Ni", -0.02, -13.55, -2.85], ["Ni", 2.71, -10.9, -2.79], ["Ni", 5.37, -8.12, -2.75], ["Ni", -0.08, -16.25, -0.11], ["Ni", 2.64, -13.55, -0.07], ["Ni", 5.37, -10.86, -0.1], ["Ni", 5.38, -13.51, 2.59], ["Ni", 8.06, -10.82, 2.58], ["Ni", -5.48, -10.9, -5.49], ["Ni", -2.76, -8.2, -5.58], ["Ni", -5.52, -13.56, -2.81], ["Ni", -2.77, -10.86, -2.91], ["Ni", 0.14, -8.2, -2.87], ["Ni", 2.68, -5.39, -2.82], ["Ni", -2.7, -13.51, -0.35], ["Ni", 0.0, -10.87, -0.11], ["Ni", 2.67, -8.1, -0.15], ["Ni", -0.08, -13.46, 2.57], ["Ni", 2.65, -10.77, 2.59], ["Ni", 5.29, -8.16, 2.44], ["Ni", 5.32, -10.79, 5.35], ["Ni", -8.2, -11.0, -2.75], ["Ni", -5.55, -8.19, -2.89], ["Ni", -5.45, -10.94, -0.11], ["Ni", 0.14, -5.33, 0.03], ["Ni", -2.7, -10.9, 2.57], ["Ni", 0.11, -8.1, 2.62], ["Ni", 2.69, -5.42, 2.7], ["Ni", -2.75, -13.37, 5.52], ["Ni", -0.09, -10.84, 5.39], ["Ni", 2.6, -8.2, 5.38], ["Ni", 7.98, -8.24, -10.76], ["W", -0.05, -16.35, -10.83], ["W", 5.4, -16.32, -5.53], ["W", -2.99, -16.09, 2.64], ["W", -2.76, -5.58, -2.61], ["W", -2.76, -8.0, -0.2], ["W", -5.34, -13.76, 2.65]]}, "run_times": ["relaxations with the learned potential PET-MAD, and not DFT, 4 runs (207 atoms): 45 to 62 s each on 4 vCPUs (AMD EPYC, Intel Xeon).", "PBEsol test for moments, in VASP, 4 runs (207 atoms): 1,113 to 2,290 s each on 32 vCPUs (AMD EPYC, Intel Xeon).", "PBEsol relaxation, in VASP, 7 runs (207 atoms): 783 to 6,440 s each on 32 vCPUs (AMD EPYC, Intel Xeon).", "r²SCAN single point with optical matrix elements, in VASP, 6 runs (207 atoms): 1,593 to 4,397 s each on 32 vCPUs (AMD EPYC, Intel Xeon).", "PBEsol single point with optical matrix elements, in VASP, 6 runs (207 atoms): 1,306 to 2,463 s each on 32 vCPUs (AMD EPYC, Intel Xeon).", "LDA single point with optical matrix elements, in VASP, 6 runs (207 atoms): 1,118 to 2,445 s each on 32 vCPUs (AMD EPYC, Intel Xeon)."]}